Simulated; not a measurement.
{"formula": "Sr2RhCu2", "space_group": "Immm", "property": "orbital make-up of the electronic states", "method": {"name": "r²SCAN, with Löwdin's projections of the states", "program": "our DFT code", "known_error": "In our tests on 61 crystals, our DFT code and VASP agreed within 0.05 eV on a centre and 1 point on a share nine times in ten, but another choice of orbitals often changes a share by 10 to 60% of itself, and typically moves a centre by 0.1 eV, or by 0.3 for an early metal's d and 0.7 for a metal's p."}, "notes": ["Our DFT code projects the states on free atoms' orbitals, made orthogonal by Löwdin's method, and our own script averages over energy, so counts and shares are approximate.", "A shell's centre is the mean energy of the middle 80% of its filled states, over all its element's atoms, and its marks are the means around their 10% and 90% points. Its count includes its share of the bonds, so a formally empty shell has one too.", "Energies are from the Fermi level, and states are counted down to −12 eV. A shell may have gaps between its marks, so its centre is a mean and needn't be a level. Weight in a distant band can pull a mark far out, and the centre too.", "Densities of states are of both spins, and are converged to about 5%, except beside narrow peaks and in dips. Those at the Fermi level are averaged over about 0.1 eV, so beside a steep edge they take in its tail.", "The rest of the states lies in shells that aren't named, such as most elements' outer s, or in no orbital, as between the atoms. Most metals' empty p shells aren't projected on, so their neighbours' counts and shares take in part of that weight.", "The empty d shell of Sr is projected on for the shares, and not for the counts.", "The d shell of Sr is wide enough to take in part of the neighbours' states, so its weight at the Fermi level can be too high."], "values": {"filled_shells": {"Rh 4d": {"electrons_per_atom": 8.9, "centre_eV": -1.76, "lower_mark_eV": -3.4, "upper_mark_eV": -0.8}, "Cu 3d": {"electrons_per_atom": 9.8, "centre_eV": -2.94, "lower_mark_eV": -3.6, "upper_mark_eV": -1.9}}, "states_at_the_fermi_level_per_eV_per_atom": 0.42, "mean_states_per_eV_per_atom_in_ranges_from_the_fermi_level": {"−1.5 to 0 eV": 0.82, "−0.3 to 0 eV": 0.47, "0 to 0.3 eV": 0.47, "0 to 1.5 eV": 0.59}, "shares_at_the_fermi_level_percent": {"Sr 4d": 33, "Rh 4d": 25, "Cu 3d": 9, "the rest": 32}, "states_at_the_fermi_level_per_eV_per_atom_of_its_element": {"Sr 4d": 0.35, "Rh 4d": 0.53, "Cu 3d": 0.1}}, "structure": {"cell": {"a": 4.602, "b": 5.068, "c": 9.459}, "sites": [["Sr", "4i", 0, 0, 0.3123], ["Rh", "2b", 0, 0.5, 0.5], ["Cu", "4g", 0, 0.2422, 0]], "relaxed_in": "r²SCAN", "starting_structure": "a calculated one from the Alexandria database"}, "ground_state": {"method": "r²SCAN", "program": "our DFT code", "energy_above_hull_meV_per_atom": 47, "magnetic_order": "none"}, "notes_on_the_results": {"notes": ["Within 1.5 eV of the Fermi level the density of states, per eV and atom and averaged over about 0.1 eV, is highest (2.21) at the lower end of that range. Within 1.5 eV of the Fermi level it is lowest (0.35) at −0.35 eV."]}, "run_times": {"this_property": ["Our DFT code, r²SCAN single point with density of states, 2 runs (5 atoms, 9×9×9 k-mesh, 16×16×16 k-mesh for the density of states): 20 s each on 16 vCPUs (AMD EPYC).", "Of these, the runs added for the analysis of the shells (methods run: r²SCAN) used 5.3 vCPU-minutes.", "Of these, the runs added for the analysis of the Fermi level (methods run: r²SCAN) used 5.3 vCPU-minutes.", "A calculation may also rest on runs that weren't added for it."]}}